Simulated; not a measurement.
{"formula": "CaCu2ZnSi", "space_group": "Imm2", "property": "electric field gradients and quadrupole couplings", "method": {"name": "r²SCAN", "program": "dft", "known_error": "In our tests on 74 crystals, 83 quadrupole couplings of various elements lay typically 10% from the measured ones, and within 25% four times in five, though small ones can be far off."}, "notes": ["The gradients are for atoms at rest. Vzz is the tensor's principal value of largest size. A coupling is the size of eQVzz/h, for the isotope's tabulated quadrupole moment Q (Stone, IAEA, INDC(NDS)-0833, 2021). A site's number counts its element's sites in the structure's order."], "caution": "Some of these results are doubtful; see the notes after them.", "values": {"sites": {"Ca": {"Vzz_1e21_V_per_m2": 0.98, "asymmetry": 0.75, "isotope": "43Ca", "quadrupole_coupling_size_MHz": 0.969, "highest_NQR_line_MHz": 0.195}, "Cu1": {"Vzz_1e21_V_per_m2": -1.72, "asymmetry": 0.72, "Vzz_axis": "along c (towards a neighbouring Si)", "isotope": "63Cu", "quadrupole_coupling_size_MHz": 9.16, "highest_NQR_line_MHz": 4.96}, "Cu2": {"Vzz_1e21_V_per_m2": -2.31, "asymmetry": 0.77, "Vzz_axis": "along a", "isotope": "63Cu", "quadrupole_coupling_size_MHz": 12.3, "highest_NQR_line_MHz": 6.71}, "Zn": {"Vzz_1e21_V_per_m2": -2.2, "asymmetry": 0.16, "isotope": "67Zn", "quadrupole_coupling_size_MHz": 6.49, "highest_NQR_line_MHz": 1.94}, "Si": {"Vzz_1e21_V_per_m2": 1.61, "asymmetry": 0.2}}}, "structure": {"cell": {"a": 4.123, "b": 4.133, "c": 9.839}, "sites": [["Ca", "2a", 0, 0, 0], ["Cu", "2a", 0, 0, 0.388], ["Cu", "2b", 0, 0.5, 0.2407], ["Zn", "2b", 0, 0.5, 0.7518], ["Si", "2a", 0, 0, 0.6218]], "relaxed_in": "r²SCAN", "starting_structure": "a calculated one from the Alexandria database"}, "ground_state": {"method": "r²SCAN", "program": "dft", "energy_above_hull_meV_per_atom": 71, "magnetic_order": "none"}, "notes_on_the_results": {"notes": ["At Cu1, a coarser mesh of k-points changes the gradient by 6%.", "By Löwdin's projections, Cu1's d orbitals hold 9.77 electrons, and dxy + dx²−y² − (dxz + dyz)/2 − dz² is +0.04, with z along the axis of Vzz; Cu2's d orbitals hold 9.75 electrons, and dxy + dx²−y² − (dxz + dyz)/2 − dz² is +0.05, with z along the axis of Vzz. These counts move charge from anions to cations, so they compare only between sites with like neighbours, and to about 0.03 electron. A positive imbalance makes Vzz more positive, but uneven p orbitals, which aren't counted, often outweigh it.", "At Ca, Zn and Si, a coarser mesh of k-points may change the gradient by up to a quarter, or by 0.04 × 10²¹ V/m² where it is small."]}, "run_times": {"this_property": ["r²SCAN single point with electric field gradients (5 atoms, 4,800 k-points): 21 s on 16 vCPUs (AMD EPYC).", "r²SCAN single point with electric field gradients (5 atoms, 2,304 k-points): 50 s on 4 vCPUs (AMD EPYC).", "r²SCAN single point (5 atoms, 1,125 k-points): 32 s on 4 vCPUs (AMD EPYC).", "Together these used 11 vCPU-minutes."]}}